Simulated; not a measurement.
{"formula": "Ca2AgIn7", "space_group": "P-4m2", "property": "relaxed structure and formation energy", "method": {"name": "r²SCAN", "program": "dft", "known_error": "On alloys and other crystals with few anions or none in our tests, it missed measured formation enthalpies by 0.05 eV per atom and volumes by 1.5% on average. Its competing phases and elements may have used any of our builds. Put on one zero, their energies agreed within 0.13 meV per atom in nine of ten, but about one magnetic run in fifty ended in another state."}, "notes": ["A learned potential took the relaxation's first steps, and DFT finished it. No distortion of lower symmetry was looked for, except any that an order of spins or orbitals brings, so the crystal may be unstable against one.", "The hull is built from a list of measured and predicted phases of these elements, in the same method. Most of those were relaxed by a learned potential and then loosely by DFT, which in a few left the potential's cell as it was.", "In our tests the cohesive energies of 22 transition metals missed by 0.4 eV per atom on average, and a compound carries its elements' errors in proportion.", "The states at the Fermi level are averaged over about 0.1 eV.", "A label such as In1 counts that element's sites, in the structure's order.", "The formation energy is relative to fcc Ca, fcc Ag and tetragonal In.", "Our list of phases has no other structure of this formula, so none was compared."], "structure": {"cell": {"a": 4.626, "c": 12.499}, "sites": [["Ca", "2g", 0, 0.5, 0.2305], ["Ag", "1a", 0, 0, 0], ["In", "1b", 0.5, 0.5, 0], ["In", "1c", 0.5, 0.5, 0.5], ["In", "1d", 0, 0, 0.5], ["In", "2g", 0, 0.5, 0.6456], ["In", "2g", 0, 0.5, 0.8661]], "relaxed_in": "r²SCAN", "before_relaxation": {"source": "a guess, made by putting other elements into another crystal's structure, and relaxing or resizing it with learned potentials", "space_group": "P-4m2", "cell": {"a": 4.631, "c": 12.459}, "sites": [["Ca", "2g", 0, 0.5, 0.2268], ["Ag", "1a", 0, 0, 0], ["In", "1b", 0.5, 0.5, 0], ["In", "1c", 0.5, 0.5, 0.5], ["In", "1d", 0, 0, 0.5], ["In", "2g", 0, 0.5, 0.6442], ["In", "2g", 0, 0.5, 0.8643]]}}, "values": {"formation_energy_eV_per_atom": -0.312, "energy_above_hull_meV_per_atom": 64, "cohesive_energy_eV_per_atom": 2.69, "band_gap_eV": 0.0, "states_at_fermi_level_per_eV_per_atom": 0.2, "unenhanced_sommerfeld_coefficient_mJ_per_K2_per_mol_of_atoms": 0.48, "density_g_per_cm3": 6.16, "volume_Å3_per_atom": 26.74, "magnetic_order": "none", "dimensions_of_bonding": 3, "is_polar": false, "nearest_neighbours_Å": {"In–In": 2.76, "Ag–In": 2.86, "Ca–In": 3.49}, "neighbours": {"Ca": "10 In (4 at 3.49, 4 at 3.62 and 2 at 3.69 Å) and 2 Ag at 3.69 Å", "Ag": "8 In (4 at 2.86 and 4 at 3.27 Å) and 4 Ca at 3.69 Å [distorted cuboctahedron]", "In1": "4 In at 2.86 Å, 4 Ag at 3.27 Å and 4 Ca at 3.69 Å [distorted cuboctahedron]", "In2 and In3": "8 In at 2.94 to 3.27 Å", "In4": "5 In (1 at 2.76 and 4 at 2.94 Å) and 4 Ca at 3.62 Å", "In5": "3 In (1 at 2.76 and 2 at 2.86 Å), 2 Ag at 2.86 Å and 4 Ca at 3.49 Å"}, "lowest_mixture_of_other_formulas": [{"formula": "CaIn2", "space_group": "P6_3/mmc", "share_of_atoms": 0.6, "formation_energy_eV_per_atom": -0.594, "structure_is_from": "the Materials Project"}, {"formula": "AgIn2", "space_group": "Fm-3m", "share_of_atoms": 0.3, "formation_energy_eV_per_atom": -0.066, "structure_is_by_analogy": true}, {"formula": "In", "share_of_atoms": 0.1}], "energy_above_that_mixture_meV_per_atom": 64}, "notes_on_the_results": {"notes": ["The AgIn₂ in the mixture lies 19 meV per atom below a measured form, which is in space group I4/mcm (COD 1509415).", "The relaxed crystal is itself among the listed phases, one built by analogy with a form of Ca₂AgGa₇.", "No moments survive from a start with parallel spins."]}, "run_times": {"relaxation_and_ground_state": ["The learned potential PET-MAD, first guess at the structure, which DFT may not use (10 atoms): 12 s on 4 vCPUs (Intel Xeon).", "r²SCAN single point, 4 runs (10 atoms): from 14 s (128 k-points, light settings) to 39 s (324 k-points) on 4 vCPUs (Intel Xeon), summing to 1.9 min.", "r²SCAN relaxation (10 atoms, 128 k-points, 5 steps): 56 s on 4 vCPUs (Intel Xeon).", "r²SCAN single point with band energies (10 atoms, 196 k-points, bands at 103 k-points): 20 s on 16 vCPUs (Intel Xeon).", "Together these used 17 vCPU-minutes."]}}